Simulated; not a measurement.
{"what": "Modifying a surface, as before an etch: added O, on bare Si₀.₅Ge₀.₅(100), with buckled dimers (p(2×2))", "coverage": "2 O atoms in the cell, which is 1.6 per nm², or 1/4 for each (1×1) cell of the unreconstructed face", "series": "The coverage changes, through 1, 2, 4, 8, 12, 16 and 24 in the cell.", "method": "Plane-wave PAW DFT in our DFT code, with a smooth cutoff centred on 570 eV, a Γ-centred 3×3 mesh, a dipole correction, and Gaussian smearing of 0.02 eV, extrapolated to zero. Slabs and gases were relaxed in r²SCAN+rVV10. RPBE, rev-vdW-DF2 and HSE06 are single points on the r²SCAN+rVV10 structures and lattice, and of those only rev-vdW-DF2 has dispersion. The cell keeps the untreated lattice, so a modified layer can be strained. Energies have no zero-point, thermal or spin–orbit terms, and none is a barrier. Each slab's energy had a search for lower electronic states, spin-polarised ones included (a lighter one in HSE06). Each gas is the lowest of a few shapes, in each functional's own lowest spin, which needn't be the measured ground state.", "starting_surface": "Ge₂₈H₁₆Si₂₈, over 122.5 Å². The slab was cut from the bulk crystal, with 7 atomic layers and an H-capped back. The lowest 2 layers and their H are held. The alloy is one random arrangement, with each layer half Ge and every dimer Si–Ge, whereas Ge gathers at a real face.", "search": "Basin hopping with short anneals, on the learned potentials PET-MAD-XS and PET-MAD-S (1.6), which have no spin, tried 3,903 structures, with the added atoms on the surface, in its bonds and beneath it. The surface's own atoms could move, but none was added or lost. A structure didn't count if a molecule had come off, if two like added atoms had bonded, if one lay among the held atoms, or if it stood over 6 Å above the starting top. In a rebuilt layer Si and Ge could change places, so its mean, and its step from a plain overlayer, can include that gain. DFT calculated 15 of them and relaxed 10, with PET-MAD-S choosing the optimiser's steps. The lowest in this cell needn't be the real surface's form, nor one that it can reach.", "known_errors": "This kind's check against measurements passed for structures, and missed for energies and levels. In r²SCAN+rVV10, 25 bond lengths of adatoms on metals, Si and Ge were off by a mean 1.3% (0.03 Å), and the commonest site was right in all 30 layers, though for I on Ni(100) the lowest structure was a rebuilt one, and not the measured overlayer. It overbound H, O, Cl and I on metals by a mean 12% of the bond to the free atom (0.41 eV in 14 cases, against a mark of 8%), and by 28% in the four with a halogen. On those 14, rev-vdW-DF2 erred by 12% and RPBE by 5%. They take the lowest calculated coverage, which can be below the measured one. In r²SCAN+rVV10, eight changes of a work function, ionisation energy or electron affinity were off by a mean 38% (0.51 eV, against a mark of 25%), and 11 of 12 measured signs were right. The largest error was 87% (2.6 eV), for O on diamond, where the search found a rebuilt layer that the real surface needn't have. No binding energy was checked on a semiconductor. Against nine measured enthalpies of reactions among main-group gases, the bare electronic energies were off by a mean 2% (0.16 eV) in r²SCAN+rVV10, 8% in RPBE, 5% in rev-vdW-DF2 and 2% in HSE06. Against four of tungsten's fluorides, which also lack spin–orbit coupling, r²SCAN+rVV10 overbound by a mean 7% (0.9 eV). Removal energies haven't been checked against measurements, and aren't etch rates. They can jump by several eV between coverages, with how well the hole heals. Of about 1,600 whose remaining atoms another calculation also reached, a fifth were over 10% lower with the rest in its lowest known form. RPBE's removal energies can be far below the others'. In one test each on Si, TiN and HfO₂, relaxing the slabs in RPBE at its own volume raised them by 1, 5 and 19% (up to 0.65 eV), which closed under a fifth of that difference. A second search, twice as hard and from another seed, ended over 0.05 eV a cell above or below the first in 3 of 78 plain overlayers, and in 33 of 76 rebuilt layers. Those 33 differed by a median 3% of the mean reaction energy (0.04 eV), and four by over 10%. On the same structures and one k-point, VASP differed from our DFT code by a mean 0.7% in both 173 reaction energies (0.01 eV) and 100 removal energies (0.03 eV). Lower structures can still have been missed. A rebuilt layer's shift of levels depends on the structure that its search ended in, which all the methods share. In 76 such layers a second search moved it by a mean 22% (0.24 eV) in r²SCAN+rVV10, and by up to 2 eV, with a change of sign. It moved 78 plain overlayers' shifts by a mean 4%, and seven of those by 0.05 to 0.5 eV.", "lowest_structure_in_r²SCAN+rVV10": "Back bonds broken in the cell: 2. Added atoms that lie beneath a neighbour: 1.", "reaction_energies_eV (negative is downhill)": [{"reaction": "1/2 O₂(g) → O(surface)", "mean_from_the_starting_surface": {"r²SCAN+rVV10": -3.89, "RPBE": -3.18, "rev-vdW-DF2": -3.7, "HSE06": -3.69}, "methods_on_its_sign": "they agree", "mean_from_1_to_2_in_the_cell": {"r²SCAN+rVV10": -3.94, "RPBE": -3.15, "rev-vdW-DF2": -3.73, "HSE06": -3.73}}, {"reaction": "O(g) → O(surface)", "mean_from_the_starting_surface": {"r²SCAN+rVV10": -6.72, "RPBE": -6.07, "rev-vdW-DF2": -6.78, "HSE06": -6.41}, "methods_on_its_sign": "they agree"}, {"reaction": "H₂O(g) → O(surface) + H₂(g)", "mean_from_the_starting_surface": {"r²SCAN+rVV10": -1.41, "RPBE": -0.82, "rev-vdW-DF2": -1.27, "HSE06": -1.08}, "methods_on_its_sign": "they agree"}], "taking_off_an_atom": {"about": "The energy to take one atom of the surface into the gas, alone or with ligands from within 5 Å. PET-MAD-S ranked up to 12 unlike atoms that have enough within that reach, mostly with only their own and the nearest others, and DFT relaxed what the easiest of those left behind. That had no further search, so each value is an upper bound on its reaction's energy in this cell. A lone atom was taken from a modified site. Bonds and moves are net changes, since a like atom can drop into the hole. Only these products were tried.", "from_this_surface": [{"leaves_as": "Si(g)", "its_unpaired_electrons_in_r²SCAN+rVV10": 2, "energy_eV": {"r²SCAN+rVV10": 6.31, "RPBE": 5.49, "rev-vdW-DF2": 5.91, "HSE06": 6.22}, "methods_on_the_sign": "they agree", "bonds_cut": {"Ge–Si": 2, "Si–O": 2}, "net_bonds_gained_by_the_rest": {"Ge–O": 1}, "atoms_tried": 2, "largest_move_of_the_rest_Å": 1.26}, {"leaves_as": "SiO(g)", "its_unpaired_electrons_in_r²SCAN+rVV10": 0, "energy_eV": {"r²SCAN+rVV10": 4.5, "RPBE": 2.86, "rev-vdW-DF2": 3.59, "HSE06": 4.19}, "methods_on_the_sign": "they agree", "bonds_cut": {"Ge–Si": 3, "Si–O": 3}, "net_bonds_gained_by_the_rest": {"Si–Si": 1}, "its_ligands": "It had none of its 1 ligand, and took 1 from other atoms.", "atoms_tried": 6, "largest_move_of_the_rest_Å": 0.65, "with_the_rest_in_its_lowest_known_form": {"about": "Another calculation reached a lower structure of the remaining atoms, by taking Si off the surface with added O (1 in the cell). Getting there from this one may take several hops, which weren't calculated.", "energy_eV": {"r²SCAN+rVV10": 3.89, "RPBE": 2.51, "rev-vdW-DF2": 3.18, "HSE06": 3.63}}}, {"leaves_as": "GeO(g)", "its_unpaired_electrons_in_r²SCAN+rVV10": 0, "energy_eV": {"r²SCAN+rVV10": 5.03, "RPBE": 3.45, "rev-vdW-DF2": 4.23, "HSE06": 4.78}, "methods_on_the_sign": "they agree", "bonds_cut": {"Ge–Ge": 2, "Ge–Si": 1, "Si–O": 3}, "net_bonds_gained_by_the_rest": {"Si–Si": 1, "Ge–Si": 1}, "its_ligands": "It had none of its 1 ligand, and took 1 from other atoms.", "atoms_tried": 8, "largest_move_of_the_rest_Å": 1.23}], "from_the_starting_surface": [{"leaves_as": "Si(g)", "its_unpaired_electrons_in_r²SCAN+rVV10": 2, "energy_eV": {"r²SCAN+rVV10": 5.72, "RPBE": 4.77, "rev-vdW-DF2": 5.21, "HSE06": 5.53}, "methods_on_the_sign": "they agree", "bonds_cut": {"Ge–Si": 3}, "atoms_tried": 8, "largest_move_of_the_rest_Å": 0.72}, {"leaves_as": "Ge(g)", "its_unpaired_electrons_in_r²SCAN+rVV10": 2, "energy_eV": {"r²SCAN+rVV10": 5.24, "RPBE": 4.19, "rev-vdW-DF2": 4.74, "HSE06": 4.98}, "methods_on_the_sign": "they agree", "bonds_cut": {"Ge–Ge": 3, "Ge–Si": 1}, "net_bonds_gained_by_the_rest": {"Ge–Si": 1}, "atoms_tried": 8, "largest_move_of_the_rest_Å": 2.6}]}, "the_modified_layer": {"about": "All in r²SCAN+rVV10, as means over each group. For the surface's own atoms, two numbers are the values before and after the modification. Bonds are judged by distance. A back bond joins two of the starting surface's atoms, other than H and terminal groups, and counts as broken once it's 25% longer or another atom has gone into it. ICOHP (more negative for a stronger covalent bond, and not a bond energy) and the bond order ICOBI come from our DFT code's own, still provisional projection, and compare only between bonds of the same elements. Bader's charges are left out where their basins are in doubt. Löwdin's depend on the projection, and show only trends.", "added_atoms": [{"atoms": "1 O, bonded to 3 Si, with at least one of those over 0.6 Å above it", "height_over_those_Å": -0.4, "Bader_charge_e": -1.75, "Löwdin_charge_e": -0.73, "O–Si": {"length_Å": 1.786, "range_Å": [1.73, 1.86], "ICOHP_eV": -5.74, "ICOBI": 0.55}}, {"atoms": "1 O, bonded to 2 Si", "height_over_those_Å": 0.89, "Bader_charge_e": -1.66, "Löwdin_charge_e": -0.77, "O–Si": {"length_Å": 1.673, "ICOHP_eV": -7.75, "ICOBI": 0.74}}], "lowest_and_highest_added_atom_over_the_starting_top_Å": [-2.14, -0.13], "mean_distance_to_the_nearest_like_added_atom_Å": {"O": 2.35}, "the_surface's_atoms": [{"atoms": "1 Si, bonded to 1 O of the added atoms", "rise_Å": -0.02, "Bader_charge_e": [0.15, 0.72], "change_of_Löwdin_charge_e": 0.43, "back_bonds_an_atom": {"before": 4.0, "kept": 3.0, "broken": 1.0}, "kept_back_bonds": {"to": "Ge, Si", "length_Å": [2.376, 2.374], "ICOHP_eV": [-5.3, -5.44], "ICOBI": [0.87, 0.869]}}, {"atoms": "2 Si, bonded to 2 O of the added atoms", "rise_Å": 0.27, "Bader_charge_e": [0.06, 1.44], "change_of_Löwdin_charge_e": 0.8, "back_bonds_an_atom": {"before": 3.5, "kept": 2.0, "broken": 1.5}, "kept_back_bonds": {"to": "Ge, Si", "length_Å": [2.426, 2.417], "ICOHP_eV": [-5.23, -5.39], "ICOBI": [0.935, 0.888]}}], "broken_back_bonds_in_the_cell": 2}, "levels_eV": {"about": "The edges are the highest filled and lowest empty levels on the mesh, from the vacuum over the top face. The whole slab's are often states of its untreated back, so the upper half's take only levels with a third or more of their weight above about the starting slab's middle, and can jump by 1 eV or more as a level crosses that share. They are a thin slab's, which may be surface states, and aren't the bulk's ionisation energy or electron affinity.", "edges": {"r²SCAN+rVV10": {"before": {"whole_slab": [-5.28, -4.82], "upper_half": [-5.28, -4.82]}, "after": {"whole_slab": [-5.39, -4.65], "upper_half": [-5.39, -4.65]}}, "HSE06": {"before": {"whole_slab": [-5.42, -4.61], "upper_half": [-5.42, -4.61]}, "after": {"whole_slab": [-5.53, -4.44], "upper_half": [-5.53, -4.44]}}}, "rise_of_the_vacuum_level_over_the_held_atoms'_potential": {"r²SCAN+rVV10": 0.17, "RPBE": 0.16, "rev-vdW-DF2": 0.16, "HSE06": 0.19}}, "other_structures": {"others_that_r²SCAN+rVV10_relaxed_to_within_0.01_to_0.2_eV_a_cell": 2, "some_with_other_sites_or_bonds (which needn't be the next lowest)": [{"r²SCAN+rVV10_energy_above_this_one_eV_a_cell": 0.41, "added_atoms": "1 O bonded to 1 Ge and 2 Si, with at least one of those over 0.6 Å above it; 1 O bonded to 2 Si. Broken bonds of the surface's own: 2."}]}, "structure": {"about": "Relaxed in r²SCAN+rVV10, in Cartesian Å, and without its 40 deepest atoms.", "cell": [[11.067, 0.0, 0.0], [0.0, 11.067, 0.0], [0.0, 0.0, 29.0]], "added": ["O 6.05 6.45 11.41", "O 7.10 5.85 9.40"], "others": ["Ge 7.88 3.27 11.62", "Ge 2.36 8.87 11.52", "Ge 3.19 2.35 11.52", "Ge 8.90 8.02 11.44", "Si 6.24 4.92 10.75", "Si 4.81 0.75 10.65", "Si 0.76 10.49 10.60", "Si 10.34 6.30 10.58", "Si 6.90 7.36 10.29", "Ge 6.94 1.55 10.01", "Ge 1.41 7.10 9.99", "Ge 9.64 4.09 9.97", "Ge 4.18 4.03 9.94", "Si 9.78 9.65 9.89", "Si 3.97 9.80 9.89", "Si 1.57 1.46 9.88", "Si 5.50 8.48 8.69", "Ge 8.35 0.05 8.64", "Ge 2.74 5.52 8.63", "Si 0.09 2.78 8.59", "Si 2.71 0.00 8.37", "Ge 5.50 2.73 8.35", "Ge 11.05 8.32 8.35", "Si 8.34 5.27 8.34", "Ge 4.23 6.93 7.28", "Si 9.77 1.40 7.24", "Ge 6.90 9.74 7.18", "Si 1.36 4.18 7.14", "Ge 9.57 6.89 7.05", "Si 1.42 9.67 7.03", "Si 6.94 4.03 6.98", "Ge 4.06 1.38 6.96"]}, "run_times": ["r²SCAN+rVV10 relaxation of the starting surface in our DFT code, with other functionals' single points (72 atoms): 2,432 s on 16 vCPUs (Intel Xeon).", "r²SCAN+rVV10 relaxations of a gas in our DFT code, with other functionals' single points, 8 runs (1 to 3 atoms): 29 to 800 s each on 8 vCPUs (AMD EPYC).", "relaxations with the treatment undone, on the learned potential PET-MAD-S (1.6): 29 s on 16 vCPUs (AMD EPYC 9755).", "r²SCAN+rVV10 relaxations of the surfaces that products leave behind, in our DFT code, with other functionals' single points, 2 runs (71 to 72 atoms): 6,464 to 9,565 s each on 16 vCPUs (AMD EPYC, Intel Xeon).", "HSE06 single points in our DFT code, from r²SCAN+rVV10's states, 2 runs (71 to 74 atoms): 4,249 to 4,769 s each on 32 vCPUs (AMD EPYC 9755).", "basin hopping on the learned potentials PET-MAD-XS and PET-MAD-S (1.6), 2 runs (74 atoms): 717 to 995 s each on 16 vCPUs (AMD EPYC).", "r²SCAN+rVV10 relaxations of a coverage's candidates in our DFT code, with other functionals' single points (74 atoms): 5,332 s on 16 vCPUs (AMD EPYC 9755)."]}